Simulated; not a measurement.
{"formula": "LaAgZnGe2", "space_group": "I-4m2", "property": "optical response and colour of a metal", "method": {"name": "r²SCAN", "program": "dft", "known_error": "In our tests on 21 metals, its reflectance near 633 nm missed the measured one by 4 percentage points in the median, but by 19 to 28 in copper, TiN and AuAl₂, and in an earlier test by 38 in VN."}, "notes": ["The spectrum is that of independent particles, without local fields or spin–orbit coupling. The free electrons' damping isn't calculated, but taken as 0.1 eV. The transitions between bands are smeared by 0.1 eV, and their lifetimes, which would smooth peaks and dips, are left out.", "A reflectance is a flat surface's at normal incidence, and the colour is that of its mirror reflection in daylight. They and ε are means over polarisations. The film is free-standing and has that mean ε, and the sunlight is AM1.5G. The sphere is far smaller than the wavelength, and a value for a range is a mean over photon energy. The dip is the lowest clear local minimum from 390 to 750 nm, and its place is only rough.", "r²SCAN puts the filled d bands of Ag too high, so any transitions from them begin too low, in a true metal by some tenths of an eV. r²SCAN misplaces the f levels of La, so the transitions from or to them are unreliable.", "The lowest plasmon is taken as the first energy at which ε₁ rises through zero with an ε₂ under 2, or under 5 if that zero is sharp. The strongest peak of energy loss can lie far higher. Over 8 eV ε₁ often grazes zero, so the plasmon can be many eV wide, and another zero could have counted. Its energy hasn't been tested against measurement."], "values": {"unscreened_plasma_energy_of_free_electrons_eV": 4.32, "least_unscreened_plasma_energy_over_polarisations_eV": 3.88, "polarisation_of_plasmon_and_onset": "along c", "lowest_plasmon_eV": 13.51, "interband_onset_eV": null, "reflectance_percent": {"450 nm": 53, "550 nm": 50, "633 nm": 48, "650 nm": 49}, "permittivity_at_633_nm": {"ε1": 4.8, "ε2": 17}, "dip_in_reflectance": {"wavelength_nm": 610, "reflectance_percent": 48}, "interband_ε2": {"0.5 eV": 27, "0.75 eV": 23, "1 eV": 23, "1.25 eV": 21, "1.5 eV": 18, "2 eV": 17, "3 eV": 17, "5 eV": 9.3}, "colour_CIELAB": {"L*": 76, "a*": -1, "b*": -3, "C*": 4}, "sunlight_absorbed_by_an_opaque_piece_percent": 46, "daylight_through_a_10_nm_film_percent": 24, "width_of_hyperbolic_range_eV": 0.0, "absorption_of_a_small_sphere_in_water_um2_per_um3": {"400 to 700 nm": 12, "700 to 1350 nm": 6.2}, "mean_interband_ε2_from_800_to_2500_nm": 22}, "structure": {"cell": {"a": 4.332, "c": 10.876}, "sites": [["La", "2a", 0, 0, 0], ["Ag", "2c", 0, 0.5, 0.25], ["Zn", "2d", 0, 0.5, 0.75], ["Ge", "4e", 0, 0, 0.3853]], "relaxed_in": "r²SCAN", "starting_structure": "a calculated one from the Alexandria database"}, "ground_state": {"method": "r²SCAN", "program": "dft", "energy_above_hull_meV_per_atom": 23, "magnetic_order": "none"}, "notes_on_the_results": {"notes": ["The free electrons' plasma energy is 4.32 eV (3.9 across c and 5.1 along c). The plasmon is given for light polarised along c, where the crystal conducts best. With the transitions between bands, the lowest plasmon lies at 13.51 eV, where that polarisation's ε₁ rises through zero and ε₂, with the free electrons' part, is 0.74.", "Up to 8 eV, the mean ε₂ of the transitions between bands has a local peak of 21 at 2.5 eV. For light polarised along c, the ε₂ of the transitions between bands is already over 1 at 0.3 eV, the lowest energy that is looked at, so no onset is given. A clear window, in which it stays under 1 just above the plasmon, is looked for only where the plasmon lies under 5 eV.", "At 633 nm, by axis, ε is 8.3 + 16i across c and −2.1 + 19i along c. Depending on the polarisation, it reflects 45% across c and 55% along c, a contrast of 10 points.", "The absorption of a small sphere of it in water has no strong, clear peak between 0.5 and 5 eV, but rises to 57 μm² per μm³ by 5 eV. The sphere's plasmon needs ε₁ near −3.5 and a small ε₂.", "From 1.01 eV to 2.99 eV, ε₁ is negative for one polarisation and positive for another. But to count as hyperbolic it has to be larger in size than ε₂ in both, and no such range is 0.05 eV wide. Within that stretch it comes nearest at 1.39 eV, where ε is 5.3 + 18i across c and −7.3 + 24i along c."]}, "run_times": {"this_property": ["r²SCAN single point with independent-particle optics (5 atoms, 576 k-points, 78 bands, k·p interpolation between the k-points): 56 s on 4 vCPUs (AMD EPYC)."]}}